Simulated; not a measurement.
{"formula": "Ba2InWO6", "space_group": "I4/mmm", "property": "relaxed structure and formation energy", "method": {"name": "r²SCAN+U (U = 3 eV on W)", "program": "dft", "known_error": "On oxides and halides with a U in our tests, it missed measured formation enthalpies by 0.03 eV per atom and volumes by 1% on average. Its competing phases and elements may have used any of our builds. Put on one zero, their energies agreed within 0.13 meV per atom in nine of ten, but about one magnetic run in fifty ended in another state."}, "notes": ["The values with spin–orbit coupling rest on a further run, with no atom moved and the spins started along c. All the others leave it out.", "The hull is built from a list of measured and predicted phases of these elements, in the same method. Most of those were relaxed by a learned potential and then loosely by DFT, which in a few left the potential's cell as it was.", "The energies of the metals with a U, and of O₂, F₂ and Cl₂, each have a shift that is fitted to measured formation enthalpies.", "A label such as O1 counts that element's sites, in the structure's order.", "The formation energy is relative to bcc Ba, tetragonal In, W's fitted energy and O₂'s fitted energy.", "Our list of phases has no other structure of this formula, so none was compared.", "Its gap is called direct or indirect in the zone of the magnetic cell, which is twice as large as the crystal's primitive cell and folds its bands.", "The formation energy isn't corrected for spin–orbit coupling.", "The gap in r²SCAN+U may be too narrow, but a U on Mo or W can also open a gap in a crystal that is really a metal.", "The magnetic orders were compared without spin–orbit coupling, which is strong on W, and can change which is lowest.", "r²SCAN+U can choose the wrong magnetic order, or give one to a crystal that really has none.", "A U can give moments to a compound with one d electron that really has none, as it does the metal SrVO₃, and VO₂, whose ions really pair."], "caution": "Some of these results are doubtful; see the notes after them.", "structure": {"cell": {"a": 5.896, "c": 8.173}, "sites": [["Ba", "4d", 0, 0.5, 0.25], ["In", "2a", 0, 0, 0], ["W", "2b", 0, 0, 0.5], ["O", "4e", 0, 0, 0.2661], ["O", "8h", 0.2577, 0.2577, 0]], "relaxed_in": "r²SCAN+U (U = 3 eV on W)", "before_relaxation": {"source": "a calculated one from the Alexandria database", "space_group": "I4/mmm", "cell": {"a": 5.977, "c": 8.315}, "sites": [["Ba", "4d", 0, 0.5, 0.25], ["In", "2a", 0, 0, 0], ["W", "2b", 0, 0, 0.5], ["O", "4e", 0, 0, 0.2648], ["O", "8h", 0.2573, 0.2573, 0]]}}, "values": {"formation_energy_eV_per_atom": -2.641, "energy_above_hull_meV_per_atom": 22, "band_gap_eV": 1.46, "gap_is_direct": false, "least_direct_gap_eV": 1.47, "density_g_per_cm3": 7.82, "volume_Å3_per_atom": 14.2, "magnetic_order": "antiferromagnetic", "kind_of_order_is_decided_in_this_method": true, "net_moment_μB_per_formula_unit": 0.0, "band_gap_with_spin_orbit_eV": 1.44, "dimensions_of_bonding": 3, "is_polar": false, "nearest_neighbours_Å": {"W–O": 1.91, "In–O": 2.15, "Ba–O": 2.92}, "neighbours": {"Ba": "12 O (8 at 2.92 and 4 at 2.95 Å) [BaO₁₂ cuboctahedron]", "In": "6 O (4 at 2.15 and 2 at 2.17 Å) [InO₆ octahedron]", "W": "6 O (2 at 1.91 and 4 at 2.02 Å) [WO₆ octahedron]", "O1": "1 W at 1.91 Å, 1 In at 2.17 Å (W–O–In 180°) and 4 Ba at 2.95 Å", "O2": "1 W at 2.02 Å, 1 In at 2.15 Å (W–O–In 180°) and 4 Ba at 2.92 Å"}, "shortest_distances_of_other_pairs_Å": {"Ba–In": 3.59, "Ba–W": 3.59}, "lowest_mixture_of_other_formulas": [{"formula": "Ba2WO5", "space_group": "Pnma", "share_of_atoms": 0.8, "formation_energy_eV_per_atom": -2.924, "structure_is_from": "the Materials Project"}, {"formula": "InO", "space_group": "I4/mmm", "share_of_atoms": 0.2, "formation_energy_eV_per_atom": -1.621, "structure_is_from": "Alexandria"}], "energy_above_that_mixture_meV_per_atom": 22}, "notes_on_the_results": {"notes": ["DFT reaches this structure both by itself and after a learned potential has taken the relaxation's first steps. No distortion of lower symmetry was looked for, except any that an order of spins or orbitals brings, so the crystal may be unstable against one.", "Through its 12 O, Ba shares faces with 6 Ba, 4 In and 4 W, and corners with 12 Ba. Through its 6 O, In shares faces with 8 Ba, and corners with 6 W. Through its 6 O, W shares faces with 8 Ba, and corners with 6 In.", "Occupations of the d shells' natural orbitals, out of 1 for each spin, with U = 3 eV on W: W, majority 0.98, 0.38, 0.35, 0.31 × 2 and minority 0.36, 0.34, 0.28 × 2, 0.24.", "The electrons with a U may settle in several states, and this is the lowest that a search found in this cell."]}, "run_times": {"relaxation_and_ground_state": ["The learned potential PET-MAD, first guess at the structure, which DFT may not use (10 atoms): 14 s on 4 vCPUs (Intel Xeon).", "r²SCAN+U single point, 12 runs: from 7 s (10 atoms, 75 k-points, spin-polarised) to 15 s (20 atoms, 32 k-points, spin-polarised, light settings) on 4 vCPUs (AMD EPYC), summing to 1.9 min.", "r²SCAN+U search for the lowest filling of the orbitals, 3 runs (spin-polarised, light settings): from 9 s (20 atoms, 8 k-points) to 33 s (10 atoms, 16 k-points) on 4 vCPUs (AMD EPYC), summing to 73 s.", "r²SCAN+U relaxation, 2 runs (10 atoms, 75 k-points, spin-polarised): 17 s (8 steps) and 19 s (7 steps) on 4 vCPUs (AMD EPYC).", "r²SCAN+U relaxation, 3 runs (spin-polarised): from 8 s (10 atoms, 384 k-points, 2 steps) to 29 s (20 atoms, 192 k-points, 5 steps) on 16 vCPUs (AMD EPYC), summing to 48 s.", "r²SCAN+U single point with band energies, 2 runs (20 atoms, 192 k-points, spin-polarised): 15 s (bands at 16 k-points) and 23 s (bands at 58 k-points) on 16 vCPUs (AMD EPYC).", "r²SCAN+U single point with band energies (20 atoms, 32 k-points, bands at 11 k-points, spin-polarised): 14 s on 4 vCPUs (AMD EPYC).", "r²SCAN+U+SOC single point with band energies (20 atoms, 32 k-points, bands at 11 k-points): 2.2 min on 16 vCPUs (AMD EPYC).", "Together these used 76 vCPU-minutes."]}}